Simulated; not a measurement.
{"formula": "Ge7Si25", "space_group": "P1", "property": "point defect", "of": {"defect": "Si vacancy", "site": ["Si", "1a", 0.8705, 0.8768, 0.1257]}, "method": {"name": "HSE06 supercell at one k-point, with the atoms held where r²SCAN left them after a search in PBEsol, and corrected for its size", "program": "VASP 6.6.1, with our DFT code for the band gap and the permittivities, and pydefect 0.10.1 for the correction", "known_error": "This sort of defect wasn't checked systematically, but donors' levels deeper than 0.1 eV were 0.3 eV from measured ones on average, and anion vacancies' 0.5 eV."}, "notes": ["Charges from +2 to −4 were calculated, in a supercell of 96 atoms whose images lie 11.0 Å apart. There, at one mean-value k-point, away from Γ, VASP relaxed 26 defect structures with PBEsol, and then, with r²SCAN, the best at each charge that the defect held. A relaxation stops, often at its first step in the second functional, once it is predicted to gain under 4 meV more in the first or 8 meV in the second, and that gain is counted. One that runs out of steps may have up to 50 meV left. The size correction (after Kumagai and Oba) uses a static permittivity of 12.3. Of three sites it is on the one that is lowest at a charge of 0, by 0.32 and 0.59 eV in PBEsol. Its other charges were started only there, and on another site its levels may differ. Of the 25 sites that Si has, only three were calculated."], "caution": "Some of these results are doubtful; see the notes after them.", "structure": {"cell": {"a": 6.721, "b": 6.722, "c": 15.523, "alpha": 90, "beta": 90, "gamma": 70.53}, "sites": [["Ge", "1a", 0, 0, 0], ["Ge", "1a", 0.0003, 0.5004, 0.1248], ["Ge", "1a", 0.3725, 0.873, 0.7513], ["Ge", "1a", 0.3789, 0.8723, 0.2521], ["Ge", "1a", 0.8712, 0.3775, 0.2544], ["Ge", "1a", 0.8729, 0.3722, 0.751], ["Ge", "1a", 0.9951, 0.9949, 0.2534], ["Si", "1a", -0.0001, 0.4999, 0.3804], ["Si", "1a", -0.0005, 0.4994, 0.625], ["Si", "1a", -0.0003, 0.4998, 0.8767], ["Si", "1a", 0.3733, 0.3736, 0.3782], ["Si", "1a", 0.373, 0.3732, 0.6259], ["Si", "1a", 0.3732, 0.3735, 0.8771], ["Si", "1a", 0.3729, 0.8734, 0.5022], ["Si", "1a", 0.3786, 0.8727, 0.0012], ["Si", "1a", 0.3792, 0.3729, 0.1258], ["Si", "1a", 0.4953, 0.4953, 0.2525], ["Si", "1a", 0.4949, 0.4948, 0.7514], ["Si", "1a", 0.5003, 0.0002, 0.1249], ["Si", "1a", 0.4998, -0.0002, 0.3795], ["Si", "1a", 0.4995, -0.0004, 0.625], ["Si", "1a", 0.4999, -0.0003, 0.8775], ["Si", "1a", 0.5, 0.4998, 0.0009], ["Si", "1a", 0.4995, 0.4995, 0.5021], ["Si", "1a", 0.8705, 0.8768, 0.1257], ["Si", "1a", 0.8716, 0.3773, 0.9991], ["Si", "1a", 0.8722, 0.8719, 0.3808], ["Si", "1a", 0.8722, 0.8718, 0.8747], ["Si", "1a", 0.8733, 0.3726, 0.5026], ["Si", "1a", 0.8728, 0.8726, 0.6259], ["Si", "1a", 0.9948, 0.9947, 0.7506], ["Si", "1a", 0.9995, 0.9994, 0.503]], "relaxed_in": "r²SCAN", "starting_structure": "a calculated one from the Open Quantum Materials Database"}, "values": {"host_band_gap_eV": 1.06, "stable_charges": null, "transition_levels": [{"charges": "0/-1", "above_valence_band_eV": 0.62, "below_conduction_band_eV": 0.45}, {"charges": "-1/-2", "above_valence_band_eV": 0.86, "below_conduction_band_eV": 0.2}]}, "ground_state": {"method": "r²SCAN", "program": "our DFT code", "energy_above_hull_meV_per_atom": 6, "magnetic_order": "none"}, "notes_on_the_results": {"notes": ["VASP then ran HSE06 on five of the defect's structures and on the perfect cell, with the atoms held. Those are the states that were stable in r²SCAN or might become so, and the hybrid hasn't tested any other charge. The valence-band top is the perfect cell's highest level, moved by r²SCAN's step from its k-point to the true top, and the gap of 1.1 eV is HSE06's by our DFT code.", "A carrier is widely spread in the hybrid. In so small a cell its exchange with itself and the size correction then make its level too deep, so that isn't settled.", "A charge of +2 isn't counted, since its last carriers are probably the band's own, which only so small a cell holds near the defect.", "As the Fermi level rises through the gap, the defect's charge seems to go from +2 to 0, then −1, then −2. (+2/0) isn't settled, and came out 0.03 eV above the valence-band top and 1.03 eV below the conduction-band bottom. It takes more than one electron at once (negative U), and there the charge +1 lies at most 0.03 eV higher (as 0 with a free hole). (0/−1) lies 0.62 eV above the valence-band top and 0.45 eV below the conduction-band bottom. (−1/−2) lies 0.86 eV above the valence-band top and 0.20 eV below the conduction-band bottom.", "Counting from the valence-band top, the study from r²SCAN's energies, in the same gap, has (0/−1) at 0.17 eV; (−1/−2) at 0.88 eV. Not all of that study's levels are settled.", "At a charge of 0, its nearest Si (at first 2.35 Å away) moves about 0.25 Å inwards, and its 3 nearest Ge (at first 2.39 Å away) move about 0.25 Å inwards. At a charge of −1, with one unpaired electron and 37% of the atoms' spin on one Ge, its nearest Si (at first 2.35 Å away) moves about 0.35 Å inwards, and its 3 nearest Ge (at first 2.39 Å away) move about 0.3 Å inwards. At a charge of −2, its nearest Si (at first 2.35 Å away) moves about 0.55 Å inwards, and its 3 nearest Ge (at first 2.39 Å away) move about 0.4 Å inwards. At a charge of +2, its nearest Si (at first 2.35 Å away) moves about 0.05 Å outwards, and its 3 nearest Ge (at first 2.39 Å away) move by up to 0.4 Å inwards.", "At a charge of +2 a carrier has a wide orbital, which in so small a cell gains up to 0.07 eV too much by exchange with itself, so it may be bound that much less.", "That near the valence-band top, and at so high a charge, (+2/0) may not lie in the gap at all, given the error of the correction for the cell's size. That near the conduction-band bottom, and at so high a charge, (−1/−2) may not lie in the gap at all, given the error of the correction for the cell's size.", "The remaining notes are on the crystal's structure and ground state.", "At its size, the gap in r²SCAN is typically 20 to 40% too narrow, by our tests, and can be under half the real one."]}, "run_times": {"this_property": ["Our DFT code, r²SCAN single point (32 atoms, 18 k-points): 12 s on 16 vCPUs (AMD EPYC).", "Our DFT code, HSE06 single point with band energies (32 atoms, 18 k-points, bands at 4 k-points): 5.1 min on 32 vCPUs (AMD EPYC).", "Our DFT code, r²SCAN single point with band energies (32 atoms, 40 k-points, bands at 4 k-points): 24 s on 16 vCPUs (AMD EPYC).", "Our DFT code, r²SCAN DFPT Γ-point phonons, permittivity and Born charges with their ground state (32 atoms, 32 k-points, 147-point k-mesh for the density and further k-points of its own for the field's response): 22 min on 16 vCPUs (AMD EPYC).", "pydefect, finite-size charge corrections, 30 runs: 2 to 3 s each on 4 vCPUs, summing to 66 s.", "Its runs, timed or not, include those on the perfect crystal, and the semilocal search for the defect's structures."]}}